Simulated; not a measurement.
{"what": "Decomposition of CF4 in the gas", "formula": "CF4", "about": "The first step by which one uncharged molecule falls into two, in the gas, which competes with atomic layer deposition. Routes of several steps, chains of radicals, reactions between molecules and those on surfaces weren't searched, and any of them can be far faster. The molecule is a precursor, a co-reactant or a possible by-product of a cycle that deposits a conductor, and may never have been made. Formulas show which atoms are joined, and no multiple bonds.", "method": {"program": "The DFT code, in Gaussian basis sets, with all electrons and scalar relativity (X2C), but for the values that are marked as in plane waves.", "search": "The learned potential OrbMol-v2 searched each species' shapes, conformers and spins. It also ranked the breaking of every bond outside a ring, and the usual eliminations, in which an atom or group moves through a ring of up to six to another that then leaves. It sought the saddles of up to six with low products. DFT followed the loss of each ligand from a metal, and what the potential found likeliest of the rest. Retro-ene steps, those that break two bonds of a ring, and most within one alkyl group weren't searched.", "structures": "The lowest few forms of each low spin, and the saddles, were relaxed in PBE0-D3(BJ), which also gave the harmonic vibrations. That used x2c-TZVPPall on C and H, and the energies' basis on other atoms.", "energies": "Single points on those structures, each with a search for lower electronic states, in x2c-TZVPPall (quadruple zeta from K on) with added diffuse functions, and with no counterpoise correction. Open shells are unrestricted, and so is a singlet where that lowers it. Each species has the spin that is lowest in ωB97M-V, which is the main method, and a saddle has the molecule's. ωB97M(2) is a double hybrid, which can fail badly for a partly filled d shell.", "CCSD(T)": "On restricted Hartree–Fock orbitals, in x2c-TZVPPall, plus MP2's change on going to x2c-QZVPPall with added diffuse functions. Hf to Hg instead have cc-pwCVTZ-PP and cc-pwCVQZ-PP, with core potentials. The valence is correlated, with any shells just under it. It isn't extrapolated to a complete basis.", "plane_waves": "Four functionals that are used on metals' surfaces are shown for comparison, and enter no rate. They are PAW single points on the same structures and spins, with 10 Å or more between periodic images, and cutoffs centred on 510 or 570 eV. RPBE has no dispersion, and optB88-vdW is close kin to rev-vdW-DF2, so their agreement shows little.", "thermal_terms": "An ideal gas of rigid rotors with unscaled harmonic vibrations, in one conformer. The entropy of modes under about 100 cm⁻¹ is damped by Grimme's formula. All the methods share these terms, and the spin–orbit shift.", "charges_and_bond_orders": "Intrinsic charges come from the DFT code's own form of intrinsic atomic orbitals, and bond orders are Wiberg–Mayer indices in similar orbitals.", "rates": "A channel with a saddle has transition-state theory's rate, with no tunnelling. One without is a rough ceiling, as no path was calculated: the equilibrium constant, times the rate at which its products would rejoin at every collision of hard spheres 5 Å across. That ceiling and kT/h cap every channel. A barrier to rejoining, a change of spin or the need to line up can make the real rate lower by powers of ten. Each is then slowed to 100 Pa of N2 by Lindemann and Hinshelwood's formula, with strong collisions and harmonic states. They're forward rates alone, and an error of 10 kJ/mol changes one 8-fold at 300 °C. The shared entropies' error can be tenfold too, and isn't in the spread."}, "check_against_measurements": "On 36 measured main-group bond enthalpies (nearly all to H, halogens or alkyls, and none of them to Ga or In), ωB97M-V is off by a mean of 10 kJ/mol (3.1%), and passes the marks that were set beforehand. Against 5 measured rates of silanes' and aluminium alkyls' eliminations at high pressure, the rates were off by a mean factor of 18.1 in ωB97M-V, 19.8 in PBE0-D3(BJ) and 86.0 in r²SCAN-D4. As free-energy barriers, in ωB97M-V, 8 differences between them of over 0.2 eV (0.68 on average) were 29% off, and 100% had the right sign. So ωB97M-V missed our pass mark (tenfold, with differences under 50% off and 85% right in sign). No transition metal's rate was checked, nor the slowing at low pressure.", "searched": {"starts_of_the_molecule": 16, "channels_ranked_by_the_learned_potential": 2, "saddles_sought": 0, "saddles_that_it_found": 0}, "channels": [{"reaction": "CF4 → CF3 + F", "how": "a covalent bond breaks", "products_less_the_molecule": {"enthalpy_at_298_K_kJ_per_mol": {"ωB97M-V": 544.7, "PBE0-D3(BJ)": 525.4, "r²SCAN-D4": 525.0, "ωB97M(2)": 539.4, "CCSD(T)": 540.4}, "agreement": "They agree on its sign, and span 20 kJ/mol, or 4% of ωB97M-V's.", "the_same_in_plane_waves": {"rev-vdW-DF2": 546.4, "r²SCAN+rVV10": 528.7, "optB88-vdW": 534.8, "RPBE": 502.3}, "spin–orbit_shift_within_those_kJ_per_mol (only degenerate radicals' and atoms' first-order lowering)": -1.7, "PBE0-D3(BJ)_entropy_at_298_K_and_1_bar_J_per_mol_K": 162}, "ceiling_on_the_forward_rate_at_300_°C": {"log10_per_s_in_100_Pa_of_N2": {"ωB97M-V": -33.5, "PBE0-D3(BJ)": -31.9, "r²SCAN-D4": -31.8, "ωB97M(2)": -33.0, "CCSD(T)": -33.1}, "in_ωB97M-V": {"at_high_pressure": {"log10_per_s": -31.2, "Arrhenius_energy_kJ_per_mol": 544, "log10_of_the_prefactor_per_s": 18.4}, "log10_of_the_share_of_10_Pa_of_this_reactant_that_this_step_alone_would_split_at_equilibrium": -18.6}}}], "these_channels_together": {"conditions": "10 Pa of the vapour in 100 Pa of N2. In ωB97M-V at 300 °C the fastest is CF4 → CF3 + F, which has only a ceiling. It's for single molecules, with no oligomer counted.", "fastest_of_them_at_300_°C": "the same in every method", "log10_of_the_ceiling_on_the_forward_rate_per_s": {"100 °C": {"ωB97M-V": -59.5, "PBE0-D3(BJ)": -57.0, "r²SCAN-D4": -56.9, "ωB97M(2)": -58.8, "CCSD(T)": -59.0}, "200 °C": {"ωB97M-V": -43.7, "PBE0-D3(BJ)": -41.7, "r²SCAN-D4": -41.7, "ωB97M(2)": -43.2, "CCSD(T)": -43.3}, "300 °C": {"ωB97M-V": -33.5, "PBE0-D3(BJ)": -31.9, "r²SCAN-D4": -31.8, "ωB97M(2)": -33.0, "CCSD(T)": -33.1}, "400 °C": {"ωB97M-V": -26.4, "PBE0-D3(BJ)": -25.0, "r²SCAN-D4": -25.0, "ωB97M(2)": -26.0, "CCSD(T)": -26.1}}, "spread_across_methods_in_powers_of_ten": {"100 °C": 2.6, "200 °C": 2.0, "300 °C": 1.7, "400 °C": 1.4}, "°C_at_which_the_ceiling_on_the_forward_rate_reaches_0.01_per_s": {"ωB97M-V": "over 800", "PBE0-D3(BJ)": "over 800", "r²SCAN-D4": "over 800", "ωB97M(2)": "over 800", "CCSD(T)": "over 800"}, "°C_at_which_CF4 → CF3 + F_alone_would_split_1%_of_10_Pa_of_its_reactant_at_equilibrium": {"ωB97M-V": "over 800", "PBE0-D3(BJ)": "over 800", "r²SCAN-D4": "over 800", "ωB97M(2)": "over 800", "CCSD(T)": "over 800"}}, "species": [{"species": "CF4", "spin_in_ωB97M-V": "singlet", "in_PBE0-D3(BJ)": {"bond_lengths_Å": {"C–F": [1.32]}, "dipole_moment_D": 0.0, "highest_filled_level_eV": -12.65, "orbital_gap_eV": 12.66, "zero_point_energy_kJ_per_mol": 45.1, "entropy_at_298_K_J_per_mol_K": 261, "atoms_Å": "F 0.000 0.000 0.000; C 0.130 -0.412 -1.246; F -1.064 -0.586 -1.778; F 0.790 -1.552 -1.265; F 0.793 0.492 -1.940"}}, {"species": "F", "spin_in_ωB97M-V": "doublet"}, {"species": "CF3", "spin_in_ωB97M-V": "doublet", "in_PBE0-D3(BJ)": {"bond_lengths_Å": {"C–F": [1.31]}, "atoms_Å": "F 0.000 0.000 0.000; C -1.073 -0.667 -0.357; F -0.762 -1.827 -0.888; F -1.831 0.041 -1.162"}}], "relaxed_again_in_plane_waves": {"method": "From the same search, relaxed in rev-vdW-DF2 with the spin held, and with vibrations by finite differences. Its entropy is harmonic, at 1 bar, with softer modes raised to 50 cm⁻¹.", "species": [{"species": "CF4", "in_rev-vdW-DF2": {"spin": "singlet", "entropy_at_298_K_J_per_mol_K": 263, "wavenumbers_cm⁻¹_(imaginary_as_negative)": "411 411 598 598 598 866 1184 1184 1184"}}]}, "run_times": ["search over shapes, conformers and spins, with the learned potential OrbMol-v2, 2 runs (4 to 5 atoms): 14 to 18 s each on 4 vCPUs (AMD EPYC, Intel Xeon).", "rev-vdW-DF2 relaxations and vibrations in plane waves, in the DFT code (5 atoms): 193 s on 8 vCPUs (AMD EPYC).", "single points in four functionals in plane waves, in the DFT code, 4 runs (1 to 5 atoms): 36 to 65 s each on 8 vCPUs (AMD EPYC).", "PBE0-D3(BJ) relaxations and vibrations, in the DFT code, 3 runs (1 to 5 atoms): 5 to 29 s each on 4 vCPUs (AMD EPYC).", "single points in four functionals, with PBE0's charges and bond orders, in the DFT code, 3 runs (1 to 5 atoms): 7 to 15 s each on 4 vCPUs (AMD EPYC).", "survey of the ways to fall apart, with the learned potential OrbMol-v2 (5 atoms): 20 s on 4 vCPUs (Intel Xeon).", "CCSD(T) in a triple-zeta basis, and MP2 in a quadruple-zeta one, in the DFT code (5 atoms): 11 s on 8 vCPUs (AMD EPYC).", "CCSD(T) in a triple-zeta basis, and MP2 in a quadruple-zeta one, in the DFT code, 2 runs (1 to 4 atoms): 4 to 22 s each on 4 vCPUs (AMD EPYC)."]}